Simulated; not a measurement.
{"formula": "Rb2PaI2Cl4", "space_group": "I4/mmm", "property": "relaxed structure and formation energy", "method": {"name": "r²SCAN+rVV10", "program": "dft", "known_error": "On compounds of Pa to Cm in our tests, with or without rVV10, it missed over 50 measured formation enthalpies by 0.07 to 0.08 eV per atom and 147 volumes by 2.2% on average. Its competing phases and elements may have used any of our builds. Put on one zero, their energies agreed within 0.13 meV per atom in nine of ten, but about one magnetic run in fifty ended in another state."}, "notes": ["A learned potential took the relaxation's first steps, and DFT finished it. No distortion of lower symmetry was looked for, except any that an order of spins or orbitals brings, so the crystal may be unstable against one.", "The values with spin–orbit coupling rest on a further run, with no atom moved and the spins started along c. All the others leave it out. With Pa to Cm we haven't tested the coupling's effect on the formation energy against measurement, and it can differ much between functionals and between programs.", "The hull is built from a list of measured and predicted phases of these elements, in the same method. Most of those were relaxed by a learned potential and then loosely by DFT, which in a few left the potential's cell as it was.", "In our tests the cohesive energies of Th to Cm missed by up to 1 eV per atom.", "The formation energy is relative to bcc Rb, tetragonal Pa, solid I₂ and Cl₂ molecules.", "Our list of phases has no other structure of this formula, so none was compared.", "Few compounds of Pa have been made, so a missing competing phase is likelier than usual.", "A partly filled 5f shell has several states in r²SCAN, and a calculation can end in one that is up to 0.1 eV per atom above the lowest, with another gap and another ranking of the magnetic orders.", "The moments on protactinium are the spins alone, without the orbital moment, which opposes the spin and is usually as large or larger. The real moments on protactinium, and their order, may be quite different, or they may vanish.", "Protactinium has no stable isotope, so this crystal is radioactive.", "Its gap is called direct or indirect in the zone of the magnetic cell, which is twice as large as the crystal's primitive cell and folds its bands. r²SCAN puts the filled 5f levels of protactinium too high and the empty ones too low, so the real gap may be much wider than r²SCAN's, as it was by 1.5 to 2 eV in our tests of three dioxides.", "With spin–orbit coupling a gap in r²SCAN+rVV10 is usually too narrow, so it needn't be nearer the real one than the gap without.", "r²SCAN+rVV10 can choose the wrong magnetic order, or give one to a crystal that really has none."], "caution": "Some of these results are doubtful; see the notes after them.", "values": {"formation_energy_eV_per_atom": -2.04, "energy_above_hull_meV_per_atom": 24, "cohesive_energy_eV_per_atom": 3.89, "band_gap_eV": 1.25, "gap_is_direct": true, "least_direct_gap_eV": 1.25, "density_g_per_cm3": 4.07, "volume_Å3_per_atom": 36.18, "magnetic_order": "antiferromagnetic", "kind_of_order_is_decided_in_this_method": false, "net_moment_μB_per_formula_unit": 0.0, "formation_energy_with_spin_orbit_eV_per_atom": -2.034, "band_gap_with_spin_orbit_eV": 1.07, "dimensions_of_bonding": 3, "is_polar": false, "nearest_neighbours_Å": {"Pa–Cl": 2.62, "Pa–I": 3.05, "Rb–I": 3.8}, "neighbours": {"Rb": "4 I at 3.80 Å and 8 Cl at 3.90 Å [RbI₄Cl₈ cuboctahedron]", "Pa": "4 Cl at 2.62 Å and 2 I at 3.05 Å [PaCl₄I₂ octahedron]", "I": "1 Pa at 3.05 Å and 4 Rb at 3.80 Å", "Cl": "1 Pa at 2.62 Å and 4 Rb at 3.90 Å"}, "lowest_mixture_of_other_formulas": [{"formula": "Rb2PaCl6", "space_group": "P6_3mc", "share_of_atoms": 0.667, "formation_energy_eV_per_atom": -2.368, "structure_is_by_analogy": true}, {"formula": "Rb2PaI6", "space_group": "P2_1/c", "share_of_atoms": 0.333, "formation_energy_eV_per_atom": -1.455, "structure_is_by_analogy": true}], "energy_above_that_mixture_meV_per_atom": 24}, "structure": {"cell": {"a": 7.578, "c": 11.341}, "sites": [["Rb", "4d", 0, 0.5, 0.25], ["Pa", "2a", 0, 0, 0], ["I", "4e", 0, 0, 0.269], ["Cl", "8h", 0.2444, 0.2444, 0]], "relaxed_in": "r²SCAN+rVV10", "before_relaxation": {"source": "a calculated one from the Alexandria database", "space_group": "I4/mmm", "cell": {"a": 7.853, "c": 11.75}, "sites": [["Rb", "4d", 0, 0.5, 0.25], ["Pa", "2a", 0, 0, 0], ["I", "4e", 0, 0, 0.2624], ["Cl", "8h", 0.2364, 0.2364, 0]]}}, "notes_on_the_results": {"notes": ["The magnetic order is undecided, since the lowest states are too close to rank with confidence. The spins lie 7.6 Å or more apart and hardly couple, so they would be paramagnetic at all but the lowest temperatures.", "The gap depends on the order: in r²SCAN+rVV10 and on the same k-points, another state, with a net moment of 1.0 μB per formula unit, has a gap that is 0.06 eV narrower."]}, "run_times": {"relaxation_and_ground_state": ["The learned potential PET-MAD, first guess at the structure, which DFT may not use (9 atoms): 14 s on 4 vCPUs (AMD EPYC).", "r²SCAN+rVV10 single point, 7 runs: from 6 s (9 atoms, 3×3×3 k-mesh, spin-polarised) to 27 s (18 atoms, 16 k-points, spin-polarised, light settings) on 4 vCPUs, summing to 98 s.", "r²SCAN+rVV10 single point (18 atoms, 16 k-points, spin-polarised, light settings): 9 s on 16 vCPUs (Intel Xeon).", "r²SCAN+rVV10 relaxation (9 atoms, 3×3×3 k-mesh, spin-polarised, 7 steps): 15 s on 4 vCPUs (AMD EPYC).", "r²SCAN+rVV10 relaxation, 3 runs (spin-polarised, 2 steps): from 5 s (9 atoms, 5×5×5 k-mesh) to 20 s (18 atoms, 64 k-points) on 16 vCPUs, summing to 36 s.", "r²SCAN+rVV10 single point with band energies, 3 runs (18 atoms, spin-polarised): from 9 s (18 k-points, bands at 10 k-points) to 41 s (64 k-points, bands at 29 k-points) on 16 vCPUs (Intel Xeon), summing to 77 s.", "r²SCAN+rVV10+SOC single point with band energies, 2 runs (18 atoms, 18 k-points): 25 s (bands at 10 k-points) and 65 s (with a search for the band edges over many further k-points) on 16 vCPUs (Intel Xeon).", "Together these used 65 vCPU-minutes."]}}